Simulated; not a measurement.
{"formula": "Te2O3F2", "space_group": "P-1", "property": "relaxed structure and formation energy", "method": {"name": "r²SCAN+rVV10", "program": "our DFT code", "known_error": "On layered crystals in our tests, it missed measured formation enthalpies by 0.08 eV per atom and volumes by 1.9% on average. Its competing phases and elements may have used any of our builds. Put on one zero, their energies agreed within 0.13 meV per atom in nine of ten, but about one magnetic run in fifty ended in another state."}, "notes": ["A learned potential took the relaxation's first steps, and DFT finished it. No distortion of lower symmetry was looked for, except any that an order of spins or orbitals brings, so the crystal may be unstable against one.", "The values with spin–orbit coupling rest on a further run, with no atom moved. All the others leave it out. In our tests on six compounds, our DFT code and VASP differed by 0.01 eV per atom on average in the coupling's effect on the formation energy.", "The hull is built from a list of measured and predicted phases of these elements, in the same method. Most of those were relaxed by a learned potential and then loosely by DFT, which in a few left the potential's cell as it was.", "A label such as Te1 counts that element's sites, in the structure's order.", "Our list of phases has no other structure of this formula, so none was compared.", "The gap in r²SCAN+rVV10 is typically 20 to 30% too narrow, by our tests."], "values": {"formation_energy_eV_per_atom": -1.567, "energy_above_hull_meV_per_atom": 0, "cohesive_energy_eV_per_atom": 3.76, "band_gap_eV": 3.81, "gap_is_direct": false, "least_direct_gap_eV": 3.96, "density_g_per_cm3": 5.71, "volume_Å3_per_atom": 14.17, "magnetic_order": "none", "formation_energy_with_spin_orbit_eV_per_atom": -1.549, "band_gap_with_spin_orbit_eV": 3.75, "least_direct_gap_with_spin_orbit_eV": 3.89, "dimensions_of_bonding": 2, "is_polar": false, "nearest_neighbours_Å": {"Te–O": 1.89, "Te–F": 1.94}, "neighbours": {"Te1": "4 O (3 at 1.89 to 2.16 and 1 at 2.45 Å) and 1 F at 1.94 Å", "Te2": "3 O (1 at 1.89, 1 at 1.92 and 1 at 2.13 Å) and 1 F at 2.01 Å", "O1": "2 Te at 1.89 and 2.02 Å (136° apart)", "O2": "2 Te at 1.89 and 2.16 Å (104° apart)", "O3": "3 Te (1 at 1.92, 1 at 2.13 and 1 at 2.45 Å, the nearest two 105° apart)", "F1 and F2": "1 Te at 1.94 to 2.01 Å"}, "lowest_mixture_of_other_formulas": [{"formula": "TeOF2", "space_group": "P2_1", "share_of_atoms": 0.571, "formation_energy_eV_per_atom": -1.866, "structure_is_from": "the Materials Project"}, {"formula": "TeO2", "space_group": "P4_32_12", "share_of_atoms": 0.429, "formation_energy_eV_per_atom": -1.121, "structure_is_from": "the Materials Project"}], "energy_above_that_mixture_meV_per_atom": -20}, "structure": {"cell": {"a": 5.073, "b": 6.225, "c": 6.821, "alpha": 98.32, "beta": 110.6, "gamma": 92.58}, "sites": [["Te", "2i", 0.1189, 0.4026, 0.2151], ["Te", "2i", 0.364, 0.0279, 0.7552], ["O", "2i", 0.0104, 0.8726, 0.7044], ["O", "2i", 0.14, 0.6838, 0.0665], ["O", "2i", 0.3874, 0.1504, 0.0699], ["F", "2i", 0.1762, 0.4606, 0.708], ["F", "2i", 0.3897, 0.8019, 0.5224]], "relaxed_in": "r²SCAN+rVV10", "before_relaxation": {"source": "a calculated one from the Materials Project", "space_group": "P-1", "cell": {"a": 5.146, "b": 6.251, "c": 6.883, "alpha": 98.53, "beta": 110.23, "gamma": 92.68}, "sites": [["Te", "2i", 0.1137, 0.4031, 0.2122], ["Te", "2i", 0.3676, 0.0239, 0.7576], ["O", "2i", 0.0208, 0.8681, 0.709], ["O", "2i", 0.1405, 0.6821, 0.0656], ["O", "2i", 0.3862, 0.1494, 0.0684], ["F", "2i", 0.17, 0.4545, 0.708], ["F", "2i", 0.3976, 0.8004, 0.5272]]}}, "notes_on_the_results": {"notes": ["Through its 4 O and 1 F, Te1 shares an edge with 1 Te, and corners with 3 Te (Te–O–Te 121 to 136°). Through its 3 O and 1 F, Te2 shares an edge with 1 Te, and corners with 3 Te (Te–O–Te 121 to 136°).", "The strongest bonds, judged by their lengths, form layers, and the shortest contact between those is F–F at 2.76 Å.", "The formation energy is relative to trigonal Te, O₂ molecules and F₂ molecules.", "The relaxed crystal is itself among the listed phases, one from the Materials Project, and the Materials Project or the COD lists a sample in its space group.", "No moments survive from a start with parallel spins.", "The band gap is indirect, from the zone-boundary point k = (0.5, 0.5, −0.5) to a point near k = (−0.18, 0.14, 0.56). The least direct gap lies at a point near k = (−0.16, 0.15, 0.52). Here k is in the reciprocal axes of the conventional cell."]}, "run_times": {"relaxation_and_ground_state": ["Our DFT code, r²SCAN+rVV10 single point (14 atoms, 48 k-points, spin-polarised): 7 s on 16 vCPUs (AMD EPYC).", "Our DFT code, r²SCAN+rVV10 single point (14 atoms, 36 k-points): 8 s on 4 vCPUs (AMD EPYC).", "Our DFT code, r²SCAN+rVV10 relaxation, 2 runs (14 atoms): 11 s (210 k-points, 2 steps) and 17 s (48 k-points, 13 steps) on 16 vCPUs (AMD EPYC).", "Our DFT code, r²SCAN+rVV10 single point with band energies, 2 runs (14 atoms, 48 k-points): 7 s (bands at 38 k-points) and 10 s (bands at 179 k-points) on 16 vCPUs (AMD EPYC).", "Our DFT code, r²SCAN+rVV10 single point with band energies (14 atoms, 48 k-points, bands at 15 k-points): 10 s on 4 vCPUs (AMD EPYC).", "Our DFT code, r²SCAN+rVV10+SOC single point with band energies (14 atoms, 36 k-points, bands at 15 k-points): 15 s on 16 vCPUs (AMD EPYC).", "Together these used 19 vCPU-minutes."]}}